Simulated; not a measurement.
{"formula": "YGaI", "space_group": "P-3m1", "property": "relaxed structure and formation energy", "method": {"name": "r²SCAN+rVV10", "program": "dft", "known_error": "On layered crystals in our tests, it missed measured formation enthalpies by 0.08 eV per atom and volumes by 1.9% on average. Its competing phases and elements may have used any of our builds. Put on one zero, their energies agreed within 0.13 meV per atom in nine of ten, but about one magnetic run in fifty ended in another state."}, "notes": ["The values with spin–orbit coupling rest on a further run, with no atom moved. All the others leave it out.", "The hull is built from a list of measured and predicted phases of these elements, in the same method. Most of those were relaxed by a learned potential and then loosely by DFT, which in a few left the potential's cell as it was.", "In our tests the cohesive energies of 22 transition metals missed by 0.4 eV per atom on average, and a compound carries its elements' errors in proportion.", "The states at the Fermi level are averaged over about 0.1 eV.", "Our list of phases has no other structure of this formula, so none was compared."], "values": {"formation_energy_eV_per_atom": -1.228, "energy_above_hull_meV_per_atom": 0, "cohesive_energy_eV_per_atom": 4.17, "band_gap_eV": 0.0, "states_at_fermi_level_per_eV_per_atom": 0.21, "unenhanced_sommerfeld_coefficient_mJ_per_K2_per_mol_of_atoms": 0.5, "density_g_per_cm3": 5.53, "volume_Å3_per_atom": 28.6, "magnetic_order": "none", "formation_energy_with_spin_orbit_eV_per_atom": -1.219, "band_gap_with_spin_orbit_eV": 0.0, "states_at_fermi_level_with_spin_orbit_per_eV_per_atom": 0.21, "dimensions_of_bonding": 2, "is_polar": false, "nearest_neighbours_Å": {"Ga–Ga": 2.49, "Y–Ga": 2.93, "Y–I": 3.12}, "neighbours": {"Y": "6 Ga (3 at 2.93 and 3 at 3.35 Å) and 3 I at 3.12 Å", "Ga": "3 Ga at 2.49 Å and 6 Y (3 at 2.93 and 3 at 3.35 Å)", "I": "3 Y at 3.12 Å [IY₃ trigonal pyramid]"}, "lowest_mixture_of_other_formulas": [{"formula": "YI3", "space_group": "R-3", "share_of_atoms": 0.444, "formation_energy_eV_per_atom": -1.624, "structure_is_from": "the Materials Project"}, {"formula": "YGa2", "space_group": "P6/mmm", "share_of_atoms": 0.333, "formation_energy_eV_per_atom": -0.788, "structure_is_from": "the Materials Project"}, {"formula": "YGa", "space_group": "Cmcm", "share_of_atoms": 0.222, "formation_energy_eV_per_atom": -0.773, "structure_is_from": "the Materials Project"}], "energy_above_that_mixture_meV_per_atom": -72}, "structure": {"cell": {"a": 4.158, "c": 11.46}, "sites": [["Y", "2c", 0, 0, 0.1756], ["Ga", "2d", "1/3", "2/3", 0.0286], ["I", "2d", "1/3", "2/3", 0.6499]], "relaxed_in": "r²SCAN+rVV10", "before_relaxation": {"source": "a calculated one from the Materials Project", "space_group": "P-3m1", "cell": {"a": 4.18, "c": 12.12}, "sites": [["Y", "2c", 0, 0, 0.1663], ["Ga", "2d", "1/3", "2/3", 0.0279], ["I", "2d", "1/3", "2/3", 0.6684]]}}, "notes_on_the_results": {"notes": ["DFT reaches this structure both by itself and after a learned potential has taken the relaxation's first steps. No distortion of lower symmetry was looked for, except any that an order of spins or orbitals brings, so the crystal may be unstable against one.", "Through its 3 I, Y shares corners with 6 Y (Y–I–Y 83°). That count leaves out Ga.", "The strongest bonds, judged by their lengths, form layers, and the shortest contact between those is I–I at 4.19 Å.", "The formation energy is relative to hcp Y (ferromagnetic in r²SCAN+rVV10, unlike the real metal; the moments lower that metal by about 40 meV per Y atom), α-Ga and solid I₂.", "No lower state came from starting with parallel spins.", "It has no gap, as the valence and conduction bands overlap, by at least 0.33 eV.", "With spin–orbit coupling it has no gap, as the valence and conduction bands overlap by at least 0.35 eV. Without it there is none, as they overlap by at least 0.33 eV. The two overlaps come from different k-points, so a change in them needn't all be the coupling's."]}, "run_times": {"relaxation_and_ground_state": ["r²SCAN+rVV10 single point, 5 runs (6 atoms): from 6 s (225 k-points, light settings) to 13 s (72 k-points, spin-polarised) on 4 vCPUs (AMD EPYC), summing to 52 s.", "r²SCAN+rVV10 relaxation, 2 runs (6 atoms): 8 s (243 k-points, 7 steps) and 13 s (576 k-points, 6 steps) on 16 vCPUs (AMD EPYC).", "r²SCAN+rVV10 relaxation, 2 runs (6 atoms, 144 k-points): 11 s (3 steps) and 13 s (5 steps) on 4 vCPUs (AMD EPYC).", "r²SCAN+rVV10 single point with band energies, 2 runs (6 atoms, 400 k-points): 9 s (bands at 166 k-points) and 12 s (bands at 505 k-points) on 16 vCPUs (AMD EPYC).", "r²SCAN+rVV10 single point with band energies (6 atoms, 400 k-points, bands at 27 k-points): 11 s on 4 vCPUs (AMD EPYC).", "r²SCAN+rVV10 single point with density of states (6 atoms, 144 k-points, 1,152-point k-mesh for the density of states): 14 s on 4 vCPUs (AMD EPYC).", "r²SCAN+rVV10+SOC single point with density of states (6 atoms, 144 k-points, 1,152-point k-mesh for the density of states): 15 s on 16 vCPUs (AMD EPYC).", "r²SCAN+rVV10+SOC single point with band energies (6 atoms, 144 k-points, bands at 10 k-points): 6 s on 16 vCPUs (AMD EPYC).", "Together these used 24 vCPU-minutes."]}}